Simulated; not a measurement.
{"formula": "YNi3Ga2", "space_group": "P-62m", "property": "relaxed structure and formation energy", "method": {"name": "r²SCAN", "program": "dft", "known_error": "On alloys and other crystals with few anions or none in our tests, it missed measured formation enthalpies by 0.05 eV per atom and volumes by 1.5% on average. Its competing phases and elements may have used any of our builds. Put on one zero, their energies agreed within 0.13 meV per atom in nine of ten, but about one magnetic run in fifty ended in another state."}, "notes": ["A learned potential took the relaxation's first steps, and DFT finished it. No distortion of lower symmetry was looked for, except any that an order of spins or orbitals brings, so the crystal may be unstable against one.", "The hull is built from a list of measured and predicted phases of these elements, in the same method. Most of those were relaxed by a learned potential and then loosely by DFT, which in a few left the potential's cell as it was.", "In our tests the cohesive energies of 22 transition metals missed by 0.4 eV per atom on average, and a compound carries its elements' errors in proportion.", "The states at the Fermi level are averaged over about 0.1 eV.", "A label such as Y1 counts that element's sites, in the structure's order.", "The formation energy is relative to hcp Y (ferromagnetic in r²SCAN, unlike the real metal; the moments lower that metal by about 40 meV per Y atom), ferromagnetic fcc Ni and α-Ga."], "structure": {"cell": {"a": 8.72, "c": 4.037}, "sites": [["Y", "1a", 0, 0, 0], ["Y", "2d", "1/3", "2/3", 0.5], ["Ni", "3g", 0.29, 0, 0.5], ["Ni", "6j", 0.1716, 0.7981, 0], ["Ga", "3f", 0.4772, 0, 0], ["Ga", "3g", 0.7282, 0, 0.5]], "relaxed_in": "r²SCAN", "before_relaxation": {"source": "a guess, made by putting other elements into another crystal's structure, and relaxing or resizing it with learned potentials", "space_group": "P-62m", "cell": {"a": 8.725, "c": 4.038}, "sites": [["Y", "1a", 0, 0, 0], ["Y", "2d", "1/3", "2/3", 0.5], ["Ni", "3g", 0.2896, 0, 0.5], ["Ni", "6j", 0.1706, 0.7967, 0], ["Ga", "3f", 0.4754, 0, 0], ["Ga", "3g", 0.7265, 0, 0.5]]}}, "values": {"formation_energy_eV_per_atom": -0.566, "energy_above_hull_meV_per_atom": 0, "cohesive_energy_eV_per_atom": 4.53, "band_gap_eV": 0.0, "states_at_fermi_level_per_eV_per_atom": 0.59, "unenhanced_sommerfeld_coefficient_mJ_per_K2_per_mol_of_atoms": 1.38, "density_g_per_cm3": 7.58, "volume_Å3_per_atom": 14.77, "magnetic_order": "none", "dimensions_of_bonding": 3, "is_polar": false, "nearest_neighbours_Å": {"Ni–Ga": 2.35, "Y–Ni": 2.82}, "neighbours": {"Y1": "12 Ni (6 at 2.82 and 6 at 3.24 Å) and 6 Ga at 3.11 Å", "Y2": "9 Ni (6 at 3.00 and 3 at 3.11 Å) and 9 Ga (3 at 3.21 and 6 at 3.23 Å)", "Ni1": "4 Ga (2 at 2.45 and 2 at 2.60 Å), 4 Ni at 2.53 Å and 4 Y (2 at 3.11 and 2 at 3.24 Å)", "Ni2": "4 Ga (1 at 2.35, 2 at 2.40 and 1 at 2.43 Å), 3 Ni (2 at 2.53 and 1 at 2.59 Å) and 3 Y (1 at 2.82 and 2 at 3.00 Å)", "Ga1": "6 Ni (2 at 2.35, 2 at 2.43 and 2 at 2.60 Å), 2 Ga at 2.98 Å and 4 Y at 3.23 Å", "Ga2": "6 Ni (4 at 2.40 and 2 at 2.45 Å), 2 Ga at 2.98 Å and 4 Y (2 at 3.11 and 2 at 3.21 Å)"}, "lowest_mixture_of_other_formulas": [{"formula": "Y2Ni5Ga5", "space_group": "Pm", "share_of_atoms": 0.667, "formation_energy_eV_per_atom": -0.579, "structure_is_by_analogy": true}, {"formula": "YNi4Ga", "space_group": "Cmmm", "share_of_atoms": 0.333, "formation_energy_eV_per_atom": -0.466, "structure_is_by_analogy": true}], "energy_above_that_mixture_meV_per_atom": -25}, "measured": ["Measured on YGa2Ni3 (P6/mmm): volume 14.99 Å³/atom (diffraction)."], "notes_on_the_results": {"notes": ["Another structure of this formula, a measured one (COD 1523637) in space group P6/mmm, lies 14 meV per atom above the crystal.", "The relaxed crystal is itself among the listed phases, one built by analogy with a form of TbNi₃Ga₂.", "No lower state came from starting with parallel or opposed spins."]}, "run_times": {"relaxation_and_ground_state": ["The learned potential PET-OMat, first guess at the structure, which DFT may not use (18 atoms): 10 s on 4 vCPUs (AMD EPYC).", "r²SCAN single point, 8 runs (18 atoms): from 12 s (160 k-points, light settings) to 46 s (432 k-points) on 4 vCPUs (AMD EPYC), summing to 3.5 min.", "r²SCAN single point, 4 runs (spin-polarised, light settings): from 13 s (18 atoms, 144 k-points) to 22 s (36 atoms, 80 k-points) on 16 vCPUs, summing to 78 s.", "r²SCAN relaxation (18 atoms, 225 k-points, 5 steps): 22 s on 16 vCPUs (Intel Xeon).", "r²SCAN single point with band energies (18 atoms, 250 k-points, bands at 98 k-points): 35 s on 16 vCPUs (Intel Xeon).", "Together these used 51 vCPU-minutes."]}}